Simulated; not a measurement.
{"material": "amorphous In₂O₃", "defect": "interstitial Li", "method": "These results are calculated by density functional theory, in the hybrid HSE06 unless a key names another functional. The film is modelled by 6 periodic cells, with no surface, which were chosen from 8 for a low energy and a wide gap. First the learned potential PET-MAD-S 1.6 quenched them from the melt at about 60 K/ps, with springs to keep hot anions from pairing. r²SCAN then aged each by keeping whichever of over 100 local disturbances lowered it, and r²SCAN+rVV10 relaxed it to zero stress. Plain r²SCAN then relaxed its atoms once more. Each site is a random hollow of a cell. The film only relaxes about the defect, and isn't melted or annealed with it, so an impurity that was there during growth may be bonded otherwise. The search can move the defect by a bond or more, and to another place at each charge. Our plane-wave PAW DFT code relaxed each charge at fixed volume and spin, first in r²SCAN (500 eV) from distorted starts and from the neighbouring charges' structures, and then in HSE06 (450 eV) from the best of those, at the k-point (¼, ¼, ¼), with Γ too for the band edges. Spin–orbit coupling and zero-point motion are left out. Charged cells have Kumagai and Oba's correction, and vertical levels that of Gake et al., both in our own code, with the film's dielectric constants from perturbation theory in r²SCAN, at Γ in one to three of its cells.", "known_error": "In our tests, mostly on vacancies, H and main-group guests in oxides and nitrides, a site's thermodynamic level in HSE06 moved by 0.05 eV in VASP at the same structures (root mean square), by 0.2 in a cell four times as large, and by 0.2 with 60% more starts, which moved a mean of six sites by 0.1. Most hardly moved, and a few by 1 eV or more. Those starts moved HSE06's vertical levels by 0.4 eV, and formation energies in both HSE06 and r²SCAN by 0.2, apart from two sites in Si₃N₄. Where we compared them, HSE06's gaps of such cells lay from about 1.5 eV under measured ones (SiO₂ and AlN) to about 1 over (Nb₂O₅), so whether a level near an edge is in a real film's gap isn't settled.", "check_against_measurements": "In HSE06, eleven vertical levels in amorphous oxides were 0.9 eV from measured absorption, photoemission and detrapping energies (root mean square), which misses our bar of 0.6, though an absorption also has the attraction that these leave out. The error in a change was 1.2 eV, against 2.1 for predicting none. HSE06's thermodynamic levels in two silicate glasses failed against redox potentials in melts: under 80% of pairs were in order, and changes were worse than predicting none. A melt compensates each charge and these cells don't, and the errors follow the defect's charge, by about 1 eV for each unit.", "definitions": "A level is the Fermi level at which two relaxed charges are equal in energy, whatever barrier lies between them. A vertical level keeps the atoms of its first charge, and has no attraction between electron and hole. Each method's edges are its own highest filled and lowest empty levels of the same cell with nothing added. They can be tail states, and they and the film's own traps can lie on the miscoordinated atoms that a fast quench leaves. U is the level at which a charge gains an electron less that at which it loses one. It is given only at sites where every carrier is on or beside the defect, and the spin on the Li changes in both steps with no bond between anions made or broken, so its mean needn't be the difference of the mean levels. A carrier counts as spread if under about half of it lies in a sphere of 15 atoms' volume. So small a cell can't hold a shallow, hydrogen-like state. A state with no unpaired electron is spin-restricted. Each method has its own state of each charge, which is the lowest that it found, except that one with a spread carrier has to be 0.7 eV lower to count, and one with a carrier trapped elsewhere 0.5 eV. Charges that weren't tried can be lower, as the film itself can trap further carriers. A bond is any contact within 0.45 Å of the covalent radii's sum that no third atom bridges at over 80°. Formation energies have the Fermi level at the method's own valence edge, and exchange atoms with bcc Li. They leave out what the glass itself gained, where undoing the defect shows a gain. If the Li held all the change, its formal valence would be the charge. An atom's spin or share is that in its Voronoi cell.", "charges_tried": ["+1", "0"], "site": "2 of 6", "place_angstrom": [0.37, 5.94, 9.23], "the_host_cells_atoms_by_number_of_bonds_in_r2scan": {"In": {"5": 19, "6": 22, "7": 1}, "O": {"3": 18, "4": 45}}, "structure_before_relaxing_made_from_the_r2scan_host": {"lattice_angstrom": [[11.011, 0.068, -0.165], [0.068, 11.144, -0.133], [-0.165, -0.133, 11.095]], "positions_angstrom": {"In1": [7.03, -0.02, 6.07], "In2": [4.35, 1.04, 2.38], "In3": [1.5, 3.74, 6.11], "In4": [4.07, 0.59, 5.66], "In5": [9.76, 1.9, 5.85], "In6": [2.06, 3.99, 1.46], "In7": [8.96, 6.76, 9.19], "In8": [4.43, 3.68, 4.16], "In9": [1.28, 1.37, 3.25], "In10": [10.32, 9.56, 10.02], "In11": [4.22, 0.92, 9.65], "In12": [7.34, 2.62, 3.41], "In13": [8.69, 1.76, 9.04], "In14": [-0.02, 4.13, 9.11], "In15": [7.25, 8.34, 1.1], "In16": [4.7, 8.83, 3.57], "In17": [3.18, 4.11, 9.5], "In18": [10.09, 4.4, 3.82], "In19": [7.63, 0.73, 0.72], "In20": [4.25, 5.98, 6.35], "In21": [1.49, 9.85, 4.96], "In22": [9.9, 9.94, 6.85], "In23": [6.92, 6.03, 3.45], "In24": [5.56, 6.45, 9.33], "In25": [1.92, 6.56, 4.07], "In26": [0.68, 6.75, 7.15], "In27": [6.13, 3.58, 0.26], "In28": [6.62, 7.95, 6.31], "In29": [1.81, 6.92, 10.54], "In30": [9.26, 10.92, 3.19], "In31": [5.74, 3.12, 7.5], "In32": [9.79, 3.22, 0.81], "In33": [9.64, 7.81, 4.27], "In34": [10.13, 6.5, 1.19], "In35": [7.06, 9.64, 9.37], "In36": [8.12, 4.97, 6.66], "In37": [1.24, 9.05, 1.87], "In38": [1.43, 0.95, 7.62], "In39": [1.14, 0.89, 10.77], "In40": [4.53, 5.98, 1.22], "In41": [3.15, 8.77, 7.74], "In42": [4.33, 9.76, 0.11], "O43": [5.11, 10.19, 2.05], "O44": [9.52, 5.24, 10.54], "O45": [8.65, 11.01, 9.92], "O46": [2.85, 0.16, 3.95], "O47": [2.54, 7.28, 6.13], "O48": [4.61, 4.86, 8.09], "O49": [2.59, 8.57, 3.64], "O50": [8.52, 7.2, 2.42], "O51": [8.08, 10.14, 1.71], "O52": [0.18, 7.49, 3.02], "O53": [2.35, 1.99, 9.32], "O54": [7.79, 3.33, 7.94], "O55": [5.53, 1.05, 7.16], "O56": [5.88, -0.08, 10.57], "O57": [8.72, 9.61, 4.87], "O58": [3.71, 6.19, 10.29], "O59": [3.35, 0.65, 0.51], "O60": [6.16, 1.99, 1.69], "O61": [5.39, 7.1, 4.83], "O62": [9.91, 8.45, 8.28], "O63": [7.83, 2.53, 10.87], "O64": [9.98, 5.62, 7.68], "O65": [8.27, 4.38, 2.69], "O66": [6.4, 5.63, 0.02], "O67": [8.12, 6.62, 5.2], "O68": [0.27, 2.66, 4.56], "O69": [1.69, 4.87, 7.91], "O70": [3.0, 2.7, 2.93], "O71": [0.55, 10.55, 0.57], "O72": [0.06, 2.7, 7.42], "O73": [5.48, 9.96, 5.2], "O74": [7.41, 9.51, 7.35], "O75": [1.59, 7.82, 8.71], "O76": [5.72, 7.46, 2.23], "O77": [2.99, 4.85, 5.04], "O78": [5.36, 1.8, 4.26], "O79": [8.74, 3.63, 5.21], "O80": [0.32, 10.54, 3.27], "O81": [2.81, 2.13, 6.41], "O82": [2.68, 5.85, 2.25], "O83": [4.92, 7.66, 7.63], "O84": [0.08, 0.13, 6.09], "O85": [0.31, 5.56, 5.18], "O86": [8.73, 0.65, 7.25], "O87": [5.87, 4.4, 5.75], "O88": [5.76, 8.32, 10.48], "O89": [10.94, 4.69, 1.92], "O90": [8.12, 1.07, 4.62], "O91": [10.43, 2.46, 10.0], "O92": [9.04, 1.66, 2.17], "O93": [0.21, 7.83, 0.25], "O94": [3.97, 3.93, 0.47], "O95": [3.68, 10.12, 9.2], "O96": [0.08, 8.41, 5.86], "O97": [0.82, 2.22, 1.38], "O98": [8.41, 8.28, 10.51], "O99": [1.36, 4.76, 10.62], "O100": [7.26, 6.47, 7.96], "O101": [0.39, 10.95, 8.88], "O102": [2.91, 8.42, 0.78], "O103": [5.14, 2.74, 9.5], "O104": [5.55, 4.65, 2.72], "O105": [2.72, 10.44, 6.56], "Li106": [0.37, 5.94, 9.23]}}, "gap_in_hse06_ev": 2.09, "gap_in_r2scan_ev": 1.08, "levels": [{"charges": "+1/0", "above_valence_edge_in_hse06_ev": null, "below_conduction_edge_in_hse06_ev": null, "notes_on_hse06": ["Here there is no value, as a carrier is spread over the cell at charge 0."]}], "states_in_hse06": [{"charge": "+1", "unpaired_electrons": 0, "lowest_of_the_charges_tried_at_fermi_levels": "throughout the gap", "formation_energy_in_r2scan_ev": -4.14, "correction_included_in_hse06_ev": 0.22, "bonds_of_the_added_Li": "O at 1.86, O at 1.86, O at 2.06, O at 2.19 Å", "unpaired_electrons_tried_in_either_method": [0], "starts": {"HSE06": 1, "r²SCAN": 6}, "largest_force_ev_per_angstrom": 0.026, "relaxed_positions_of_atoms_that_moved_over_0.15_angstrom": {"In1": [7.19, -0.14, 5.95], "In10": [9.47, 9.5, 10.7], "In11": [4.01, 1.02, 9.88], "In13": [8.54, 1.75, 9.01], "In15": [7.15, 8.33, 1.23], "In22": [10.17, 10.04, 7.27], "In28": [6.69, 7.85, 6.41], "In34": [9.98, 6.51, 1.23], "In35": [6.36, 9.98, 9.05], "In36": [8.25, 4.98, 6.78], "In38": [1.56, 1.0, 7.55], "In39": [0.93, 0.86, 10.74], "O44": [9.6, 5.07, 10.54], "O45": [8.24, 10.98, 9.82], "O50": [8.42, 7.18, 2.61], "O51": [8.34, 10.09, 1.41], "O55": [5.74, 1.01, 7.08], "O56": [5.65, 0.06, 10.76], "O57": [8.61, 9.65, 4.61], "O59": [3.16, 0.51, 0.56], "O62": [9.91, 8.65, 8.8], "O64": [10.09, 5.68, 7.77], "O65": [8.2, 4.38, 2.88], "O71": [0.39, 10.39, 0.36], "O79": [8.89, 3.66, 5.37], "O81": [2.96, 2.18, 6.42], "O88": [5.89, 8.43, 10.46], "O91": [10.34, 2.33, 9.92], "O93": [0.27, 7.7, 0.38], "O95": [4.1, 10.13, 9.04], "O96": [-0.02, 8.47, 6.08], "O98": [8.5, 7.66, 11.03], "O101": [0.67, 10.86, 8.76], "O102": [2.83, 8.55, 0.68], "Li106": [0.75, 9.2, 9.62]}}, {"charge": "0", "unpaired_electrons": 1, "carriers": "some spread over the cell", "bonds_of_the_added_Li": "O at 1.86, O at 1.87, O at 2.05, O at 2.18 Å", "atoms_with_most_spin": [{"atom": "In30", "spin": 0.02, "from_the_added_atom_angstrom": 5.7, "bonds": "O at 2.11, O at 2.11, O at 2.12, O at 2.14, O at 2.19 Å"}], "other_minima": [{"uncorrected_energy_over_this_in_hse06_ev": 0.16, "unpaired_electrons": 1}], "unpaired_electrons_tried_in_either_method": [1], "starts": {"HSE06": 3, "r²SCAN": 19}, "largest_force_ev_per_angstrom": 0.021, "relaxed_positions_of_atoms_that_moved_over_0.15_angstrom": {"In1": [7.19, -0.14, 5.95], "In10": [9.47, 9.5, 10.7], "In11": [4.01, 1.02, 9.88], "In13": [8.53, 1.76, 9.0], "In15": [7.14, 8.34, 1.23], "In22": [10.16, 10.04, 7.26], "In28": [6.7, 7.86, 6.4], "In34": [9.97, 6.51, 1.24], "In35": [6.36, 9.99, 9.05], "In36": [8.24, 4.98, 6.77], "In38": [1.55, 1.0, 7.55], "In39": [0.93, 0.86, 10.73], "O44": [9.59, 5.06, 10.54], "O45": [8.24, 10.99, 9.82], "O50": [8.42, 7.19, 2.61], "O51": [8.34, 10.1, 1.41], "O55": [5.74, 1.0, 7.09], "O56": [5.65, 0.06, 10.76], "O57": [8.6, 9.65, 4.62], "O59": [3.16, 0.51, 0.56], "O62": [9.91, 8.65, 8.8], "O65": [8.21, 4.38, 2.87], "O71": [0.4, 10.39, 0.36], "O79": [8.89, 3.66, 5.37], "O81": [2.96, 2.18, 6.42], "O88": [5.88, 8.43, 10.46], "O91": [10.34, 2.33, 9.92], "O93": [0.26, 7.7, 0.38], "O95": [4.1, 10.13, 9.04], "O96": [-0.02, 8.47, 6.08], "O98": [8.49, 7.66, 11.03], "O101": [0.66, 10.86, 8.75], "O102": [2.83, 8.54, 0.67], "Li106": [0.74, 9.2, 9.61]}}]}